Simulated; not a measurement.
{"formula": "C8H24Ge4MnN2S10", "space_group": "I-4", "property": "surface energy and band edges", "of": {"face": "(1 1 0)", "terminations": ["H, with CH at 0.40 Å beneath it as cut", "H, with S at 0.18 Å beneath it as cut"]}, "method": {"name": "r²SCAN+rVV10 on a slab, with HSE06 for the band edges that are marked so", "program": "dft"}, "notes": ["The cut isn't flat, but goes round some atoms.", "The cut breaks 1.1 Ge–S (2.16 Å), 1.1 H–C (1.09 Å), 1.1 Mn–S (2.42 Å) and 1.1 N–C (1.49 Å) bonds per nm², for the two new faces together.", "The slab's two sides differ, so its energy and stress are their means, and any pair of numbers is in the order of the terminations.", "The slab is bare and stoichiometric. A learned potential (PET-OMat) chose its cut and starting positions, from which r²SCAN+rVV10 relaxed it, with its middle held.", "The remaining notes are on the crystal's structure and ground state.", "Without a U, the gap in r²SCAN+rVV10 of a compound with moments on an open d shell can be several times too narrow.", "r²SCAN+rVV10 can choose the wrong magnetic order, or give one to a crystal that really has none."], "caution": "Some of these results are doubtful; see the notes after them.", "structure": {"cell": {"a": 9.403, "c": 14.201}, "sites": [["N", "2a", 0, 0, 0], ["N", "2c", 0, 0.5, 0.25], ["H", "8g", 0.0386, 0.1485, 0.1053], ["H", "8g", 0.0812, 0.1392, 0.8967], ["H", "8g", 0.0577, 0.3578, 0.1444], ["H", "8g", 0.0561, 0.7148, 0.2342], ["H", "8g", 0.0974, 0.3723, 0.3532], ["H", "8g", 0.0834, 0.7934, 0.016], ["Mn", "2b", 0, 0, 0.5], ["Ge", "8g", 0.0734, 0.3233, 0.6606], ["C", "8g", 0.0345, 0.6237, 0.189], ["C", "8g", 0.0503, 0.8814, 0.0608], ["S", "4f", 0, 0.5, 0.5659], ["S", "8g", 0.1076, 0.7562, 0.7477], ["S", "8g", 0.1679, 0.1555, 0.5778]], "relaxed_in": "r²SCAN+rVV10", "starting_structure": "a calculated one from the Materials Project", "slab": {"atoms": 294, "thickness_A": 19.9, "surface_cell": {"a": 13.3, "b": 14.2, "gamma": 90.0}}}, "values": {"mean_surface_energy_J_per_m2": null, "ionisation_energy_eV": null, "electron_affinity_eV": null}, "ground_state": {"method": "r²SCAN+rVV10", "program": "dft", "energy_above_hull_meV_per_atom": 52, "magnetic_order": "antiferromagnetic"}, "notes_on_the_results": {"notes": ["The slab, or the cell that it's set against, may not have kept the crystal's state of spins and orbitals, since the slab has under a quarter of that cell's gap. So its figures are unreliable, and none is given as a value.", "The remaining notes are on the crystal's structure and ground state.", "The spins lie 9.4 Å or more apart and hardly couple, so they would be paramagnetic at all but the lowest temperatures."], "on_the_method": {"known_error": "None applies, since it gives no value."}}, "run_times": {"this_property": ["The learned potential PET-OMat, first guess at the structure, which DFT may not use (98 atoms): 15 s on 4 vCPUs (Intel Xeon).", "The learned potential PET-OMat, screening and relaxations of candidate slabs, 6 runs: from 11 s (at most 96 atoms) to 19 min (at most 200 atoms, 4 faces) on 16 vCPUs, summing to 54 min.", "r²SCAN+rVV10 single point, 14 runs (spin-polarised): from 15 s (98 atoms, 16 k-points) to 26 min (196 atoms, 36 k-points, cell with vacuum) on 16 vCPUs, summing to 74 min.", "r²SCAN+rVV10 single point, 3 runs (294 atoms, 20 k-points, spin-polarised, cell with vacuum): 16 to 37 min each on 32 vCPUs (Intel Xeon), summing to 71 min.", "r²SCAN+rVV10 relaxation in a fixed cell, 3 runs (196 atoms, spin-polarised, cell with vacuum): from 16 min (4 k-points, 12 steps) to 39 min (9 k-points, 19 steps) on 16 vCPUs (Intel Xeon), summing to 76 min.", "r²SCAN+rVV10 relaxation in a fixed cell (294 atoms, 9 k-points, spin-polarised, cell with vacuum, 10 steps): 26 min on 32 vCPUs (Intel Xeon).", "r²SCAN+rVV10 single point with band energies (294 atoms, 20 k-points, bands at 14 k-points, spin-polarised, cell with vacuum): 30 min on 32 vCPUs (Intel Xeon).", "r²SCAN+rVV10 single point with band energies (98 atoms, 8 k-points, bands at 1 k-point, spin-polarised): 38 s on 16 vCPUs (Intel Xeon).", "HSE06 single point with band energies (98 atoms, 4 k-points, bands at 1 k-point, spin-polarised): 79 s on 32 vCPUs (Intel Xeon).", "HSE06 single point (196 atoms, 4 k-points, spin-polarised, cell with vacuum): 36 min on 16 vCPUs (Intel Xeon).", "Together these used 133 vCPU-hours.", "These runs were for 5 cuts of its faces together."]}}